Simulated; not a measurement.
{"formula": "KIn2TiBr6", "space_group": "P-1", "property": "Bader charges", "method": {"name": "r²SCAN+U+rVV10 (U = 1.4 eV on Ti), with Bader's analysis of the density", "program": "our DFT code", "known_error": "In our tests on over 100 crystals, our DFT code's and VASP's mean charges of an element differed by 0.01 e in the median, and by about 0.3 e at most, in perchlorates, where our DFT code's match a calculation with all the electrons."}, "notes": ["A Bader charge is not an oxidation state: in a salt it's usually smaller, and in an alloy it also counts how the atoms share the space.", "Our own script averages the atoms' charges, and gives any maximum of the density on a bond between two like atoms of a non-metal or metalloid to those atoms.", "The remaining notes are on the crystal's structure and ground state.", "In our tests on five chlorides and bromides, the gap in r²SCAN with a U was up to 1.5 eV too narrow.", "r²SCAN+U+rVV10 can choose the wrong magnetic order, or give one to a crystal that really has none.", "A U can give moments to a compound with one d electron that really has none, as it does the metal SrVO₃, and VO₂, whose ions really pair.", "With a U, an order of the d orbitals can distort a crystal far more than it really does."], "caution": "The crystal's structure or ground state is in some doubt; see the notes after the results.", "values": {"mean_charges_e": {"K": 0.85, "In": 0.74, "Ti": 1.81, "Br": -0.69}, "mean_basin_volumes_Å3": {"K": 22.0, "In": 35.1, "Ti": 10.3, "Br": 37.9}}, "structure": {"cell": {"a": 7.326, "b": 7.343, "c": 7.392, "alpha": 68.54, "beta": 68.27, "gamma": 68.97}, "sites": [["K", "1a", 0, 0, 0], ["In", "2i", 0.2616, 0.2809, 0.2569], ["Ti", "1h", 0.5, 0.5, 0.5], ["Br", "2i", 0.1774, 0.6807, 0.3668], ["Br", "2i", 0.3122, 0.6323, 0.8224], ["Br", "2i", 0.3714, 0.181, 0.6804]], "relaxed_in": "r²SCAN+U+rVV10 (U = 1.4 eV on Ti)", "starting_structure": "a calculated one from the Alexandria database"}, "ground_state": {"method": "r²SCAN+U+rVV10", "program": "our DFT code", "energy_above_hull_meV_per_atom": 38, "magnetic_order": "ferromagnetic", "kind_of_order_is_decided_in_this_method": false}, "notes_on_the_results": {"notes": ["The remaining notes are on the crystal's structure and ground state.", "The crystal's relaxation moved far from the starting structure.", "The crystal's relaxation began in space group R3 with 10 atoms in the primitive cell, and didn't keep that symmetry.", "The magnetic order is undecided, since the lowest states are too close to rank with confidence. The spins lie 7.3 Å or more apart and hardly couple, so they would be paramagnetic at all but the lowest temperatures.", "The gap depends on the order: in r²SCAN+U+rVV10 and on the same k-points, another state, with opposed spins and no net moment, has a gap that is 0.30 eV wider."]}, "run_times": {"this_property": ["Our DFT code, r²SCAN+U+rVV10 single point with Bader charges (10 atoms, 144 k-points, spin-polarised): 93 s on 16 vCPUs (Intel Xeon)."]}}